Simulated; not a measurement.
{"formula": "KAgY2Br8", "space_group": "P2/m", "property": "spin–orbit splittings at the band edges", "method": {"name": "r²SCAN with spin–orbit coupling", "program": "dft", "known_error": "In our tests on 11 semiconductors with no atom heavier than tellurium, r²SCAN's split-off energies were typically 5% under the measured ones (in Carrier and Wei, arXiv:cond-mat/0403409), while its gaps are usually too narrow, and its spin splittings have had only one test against measurement (Sakano et al., arXiv:1205.3005)."}, "notes": ["The bands, and so the gap, were made self-consistent with spin–orbit coupling, with no atom moved.", "The crystal has an inversion, which with time reversal keeps every level twofold, so no band's spins are split.", "Coordinates of k are in the reciprocal axes of the conventional cell.", "The remaining notes are on the crystal's structure and ground state.", "r²SCAN+rVV10 puts Cu's and Ag's filled d levels too high, so such a compound's gap is typically 1 to 2 eV too narrow, and can close."], "values": {"r²SCAN_gap_without_the_coupling_eV": 2.93, "r²SCAN_gap_with_the_coupling_eV": 2.91, "valence_top_at": "zone-boundary point k = (0, 0.5, 0)", "conduction_bottom_at": "Γ", "valence_spin_splitting_meV": 0, "valence_spin_splitting_coefficient_α_eV_Å": 0, "conduction_spin_splitting_meV": 0, "conduction_spin_splitting_coefficient_α_eV_Å": 0}, "structure": {"cell": {"a": 6.638, "b": 8.475, "c": 6.983, "beta": 93.42}, "sites": [["K", "1a", 0, 0, 0], ["Ag", "1b", 0, 0.5, 0], ["Y", "2l", 0.5, 0.2573, 0.5], ["Br", "2m", 0.2687, 0, 0.6312], ["Br", "2n", 0.2578, 0.5, 0.6449], ["Br", "4o", 0.2661, 0.2736, 0.1635]], "relaxed_in": "r²SCAN+rVV10", "starting_structure": "a calculated one from the Alexandria database"}, "ground_state": {"method": "r²SCAN+rVV10", "program": "dft", "energy_above_hull_meV_per_atom": 56, "magnetic_order": "none"}, "notes_on_the_results": {"notes": ["Without the coupling, neither edge is a threefold level that lies clear of the other bands, so no split-off energy is given."]}, "run_times": {"this_property": ["r²SCAN single point, 2 runs (12 atoms): 8 s (36 k-points) and 38 s (96 k-points) on 4 vCPUs (Intel Xeon).", "r²SCAN single point with band energies (12 atoms, 36 k-points, bands at 75 k-points): 11 s on 16 vCPUs (Intel Xeon).", "r²SCAN single point with band energies (12 atoms, 36 k-points, bands at 29 k-points): 12 s on 4 vCPUs (Intel Xeon).", "r²SCAN+SOC single point with band energies (12 atoms, 36 k-points, with a search for the band edges over many further k-points): 22 s on 16 vCPUs (Intel Xeon).", "Together these used 13 vCPU-minutes."]}}